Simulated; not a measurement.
{"formula": "ScRh", "space_group": "Pm-3m", "property": "Seebeck coefficient against doping and temperature", "of": {"carriers": "holes"}, "method": {"name": "Boltzmann equation at a constant relaxation time, on HSE06's bands with spin–orbit coupling, as our own script fitted them to its levels and r²SCAN's", "program": "The DFT code and BoltzTraP2 26.3.1", "known_error": "In our tests on five undoped semimetals at 300 K, it had the wrong sign in two, and missed the measured coefficients by 8 to 79 μV/K, while it gave another, Fe₂VAl, a false gap of about 1 eV. In later tests with the DFT code on ScAs and WSi₂, whose bands overlap by over 1 eV, it had the right signs, and missed their small coefficients by up to 7 μV/K. Our only test on a doped crystal whose bands overlap by over 0.1 eV in r²SCAN was Cu₃SbSe₄, which is really a semiconductor, and there it missed measured coefficients by up to 370 μV/K."}, "notes": ["Each mass is that of one parabolic band with as many holes and the same conductivity or Seebeck coefficient. Those are of the holes alone, and count the undoped crystal's own among them.", "While one sign of carrier conducts, the coefficient depends on how the relaxation time changes with energy, and not on its length. The second set of values has scattering in proportion to the density of states, which in doped crystals missed measurements by more, nearly always falling short, and sometimes had the wrong sign. Among undoped semimetals it had the measured sign in CoSi, NbP, NbAs, TaAs and ScAs, but on r²SCAN's bands not in Fe₂VAl.", "Doping only moves the Fermi level in the static crystal's bands, which is crude at 10²¹ per cm³. Phonon drag and polarons are left out, and whether the crystal can be so doped or so heated isn't calculated."], "caution": "Some of these results are doubtful; see the notes after them.", "structure": {"cell": {"a": 3.21}, "sites": [["Sc", "1a", 0, 0, 0], ["Rh", "1b", 0.5, 0.5, 0.5]], "relaxed_in": "r²SCAN", "starting_structure": "a measured one from the Crystallography Open Database"}, "values": {"seebeck_coefficient_microvolt_per_K": null}, "ground_state": {"method": "r²SCAN", "program": "dft", "energy_above_hull_meV_per_atom": 0, "magnetic_order": "none"}, "notes_on_the_results": {"notes": ["The interpolation misses further points by about 14 meV, which is more than our check allows. So the figures are only a guide, and aren't counted as this crystal's values.", "The bands are r²SCAN's, corrected by a fit to HSE06's own levels at 87 k-points. Near the edges the fit misses a point that is left out of it by about 13 meV, on average.", "The bands have an overlap of 1.64 eV, against an overlap of 1.16 eV in r²SCAN with spin–orbit coupling. A narrow gap or an overlap can change much with the method, and these results with it.", "Within 0.3 eV of their top, the valence bands have maxima at M (3 valleys). Valleys with a barrier of under 15 meV between them count as one.", "BoltzTraP2 interpolated the bands from 701 k-points that symmetry leaves distinct, and misses further points in and around the overlap by about 14 meV.", "If the real crystal has a gap, even HSE06 may leave it too narrow or closed, since the structure was relaxed without one, which can move the bonds that set it.", "The undoped crystal's own electrons and holes change the coefficient by 10 μV/K or more up to 10²¹ per cm³ at 300 K, up to 10²¹ at 600 K and up to 10²¹ at 900 K, and the second set's often at heavier doping and lower temperature too. Those values, of which some even have their sign reversed, hang on the overlap, and on giving electrons and holes the same relaxation time.", "The undoped values hang on the overlap, and the coefficient above all on the assumption that electrons and holes have the same relaxation time. At 600 and 900 K the two sets disagree even in its sign, so the bands alone don't settle it.", "The highest power factor is sought among the dopings of 10¹⁷ to 10²¹ per cm³ that give the coefficient the carriers' own sign, and leave the Fermi level within 0.5 eV of the overlap. At 300, 600 and 900 K it is still rising at one of those limits. At 300, 600 and 900 K its coefficient is under 100 μV/K in size, so the carriers' own conduction of heat would leave a poor thermoelectric."]}, "run_times": {"this_property": ["r²SCAN+SOC single point with band energies, 8 runs (2 atoms, 1,458 k-points): from 7 s (bands at 4 k-points) to 21 s (bands at 256 k-points) on 4 vCPUs, summing to 94 s.", "Gaussian-process model of a hybrid's correction to the bands, 4 runs: 1 to 2 s each on 4 vCPUs (AMD EPYC), summing to 7 s.", "HSE06+SOC single point with band energies, 3 runs (2 atoms, 256 k-points, light settings): from 2.7 min (bands at 20 k-points) to 4.0 min (bands at 28 k-points) on 16 vCPUs (AMD EPYC), summing to 9.4 min.", "BoltzTraP2, band interpolation and Boltzmann transport (2 atoms, 6 bands, 701 irreducible k-points): 64 s on 4 vCPUs (AMD EPYC).", "BoltzTraP2, band interpolation and search for valleys (2 atoms, 6 bands, 701 irreducible k-points): 59 s on 4 vCPUs (AMD EPYC).", "Together these used 2.8 vCPU-hours."]}}